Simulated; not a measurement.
{"formula": "Sc4HfAs5", "space_group": "Immm", "property": "relaxed structure and formation energy", "method": {"name": "r²SCAN", "program": "dft", "known_error": "On compounds other than oxides and halides in our tests, it missed measured formation enthalpies by 0.06 eV per atom and volumes by 1.6% on average. Its competing phases and elements may have used any of our builds. Put on one zero, their energies agreed within 0.13 meV per atom in nine of ten, but about one magnetic run in fifty ended in another state."}, "notes": ["A learned potential took the relaxation's first steps, and DFT finished it. No distortion of lower symmetry was looked for, except any that an order of spins or orbitals brings, so the crystal may be unstable against one.", "The values with spin–orbit coupling rest on a further run, with no atom moved. All the others leave it out.", "The hull is built from a list of measured and predicted phases of these elements, in the same method. Most of those were relaxed by a learned potential and then loosely by DFT, which in a few left the potential's cell as it was.", "In our tests the cohesive energies of 22 transition metals missed by 0.4 eV per atom on average, and a compound carries its elements' errors in proportion.", "The states at the Fermi level are averaged over about 0.1 eV.", "A label such as Sc1 counts that element's sites, in the structure's order.", "The formation energy is relative to hcp Sc (ferromagnetic in r²SCAN, unlike the real metal; the moments lower that metal by about 40 meV per Sc atom), hcp Hf and black As (not its usual form).", "Our list of phases has no other structure of this formula, so none was compared."], "structure": {"cell": {"a": 3.853, "b": 5.448, "c": 19.295}, "sites": [["Sc", "4i", 0, 0, 0.2001], ["Sc", "4i", 0, 0, 0.3991], ["Hf", "2a", 0, 0, 0], ["As", "2d", 0.5, 0, 0.5], ["As", "4j", 0.5, 0, 0.099], ["As", "4j", 0.5, 0, 0.3]], "relaxed_in": "r²SCAN", "before_relaxation": {"source": "a calculated one from the Alexandria database", "space_group": "Immm", "cell": {"a": 3.861, "b": 5.46, "c": 19.363}, "sites": [["Sc", "4i", 0, 0, 0.1998], ["Sc", "4i", 0, 0, 0.3992], ["Hf", "2a", 0, 0, 0], ["As", "2d", 0.5, 0, 0.5], ["As", "4j", 0.5, 0, 0.0992], ["As", "4j", 0.5, 0, 0.3]]}}, "values": {"formation_energy_eV_per_atom": -1.521, "energy_above_hull_meV_per_atom": 3, "cohesive_energy_eV_per_atom": 5.2, "band_gap_eV": 0.0, "states_at_fermi_level_per_eV_per_atom": 0.2, "unenhanced_sommerfeld_coefficient_mJ_per_K2_per_mol_of_atoms": 0.46, "density_g_per_cm3": 6.01, "volume_Å3_per_atom": 20.25, "magnetic_order": "none", "formation_energy_with_spin_orbit_eV_per_atom": -1.521, "band_gap_with_spin_orbit_eV": 0.0, "states_at_fermi_level_with_spin_orbit_per_eV_per_atom": 0.2, "dimensions_of_bonding": 3, "is_polar": false, "nearest_neighbours_Å": {"Hf–As": 2.71, "Sc–As": 2.71}, "neighbours": {"Sc1": "6 As (4 at 2.72 and 2 at 2.74 Å) [ScAs₆ octahedron]", "Sc2": "6 As (2 at 2.71, 2 at 2.72 and 2 at 2.74 Å) [ScAs₆ octahedron]", "Hf": "6 As (4 at 2.71 and 2 at 2.72 Å) [HfAs₆ octahedron]", "As1": "2 Hf at 2.72 Å and 4 Sc at 2.74 Å", "As2": "2 Hf at 2.71 Å and 4 Sc (2 at 2.72 and 2 at 2.74 Å)", "As3": "6 Sc (2 at 2.71 and 4 at 2.72 Å)"}, "shortest_distances_of_other_pairs_Å": {"Sc–Sc": 3.84, "Hf–Hf": 3.85, "Sc–Hf": 3.86}, "lowest_mixture_of_other_formulas": [{"formula": "Sc5HfAs6", "space_group": "C2/m", "share_of_atoms": 0.96, "formation_energy_eV_per_atom": -1.54, "structure_is_from": "Alexandria"}, {"formula": "HfAs", "space_group": "P6_3/mmc", "share_of_atoms": 0.04, "formation_energy_eV_per_atom": -1.151, "structure_is_from": "the Materials Project"}], "energy_above_that_mixture_meV_per_atom": 3}, "notes_on_the_results": {"notes": ["Through its 6 As, Sc1 shares edges with 11 Sc and 1 Hf, and corners with 4 Sc (Sc–As–Sc 180°) and 2 Hf. Through its 6 As, Sc2 shares edges with 8 Sc and 4 Hf, and corners with 6 Sc (Sc–As–Sc 178 to 180°). Through its 6 As, Hf shares edges with 10 Sc and 2 Hf, and corners with 4 Sc and 2 Hf (Hf–As–Hf 180°).", "The relaxed crystal is itself among the listed phases, one from Alexandria.", "No lower state came from starting with parallel spins."]}, "run_times": {"relaxation_and_ground_state": ["The learned potential PET-MAD, first guess at the structure, which DFT may not use (10 atoms): 13 s on 4 vCPUs (Intel Xeon).", "r²SCAN single point, 5 runs (10 atoms): from 13 s (160 k-points, light settings) to 31 s (480 k-points) on 4 vCPUs (AMD EPYC), summing to 99 s.", "r²SCAN relaxation (10 atoms, 240 k-points, 4 steps): 11 s on 16 vCPUs (AMD EPYC).", "r²SCAN single point with band energies (10 atoms, 200 k-points, bands at 216 k-points): 14 s on 16 vCPUs (AMD EPYC).", "r²SCAN single point with density of states (10 atoms, 144 k-points, 1,152-point k-mesh for the density of states): 14 s on 16 vCPUs (AMD EPYC).", "r²SCAN+SOC single point with density of states (10 atoms, 144 k-points, 1,152-point k-mesh for the density of states): 36 s on 16 vCPUs (AMD EPYC).", "Together these used 27 vCPU-minutes."]}}